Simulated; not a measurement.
{"formula": "(NH4)2PuCl6", "space_group": "Fm-3m", "property": "electric field gradients and quadrupole couplings", "method": {"name": "r²SCAN+rVV10", "program": "dft", "known_error": "In our tests on 74 crystals, none a known magnet or with a U, 83 quadrupole couplings lay typically 10% from the measured ones, but small ones can be far off, and in four salts with nearly degenerate d orbitals Fe's Mössbauer splittings were mostly 1.6 to 3 times too large."}, "notes": ["The gradients are for atoms at rest. Vzz is the tensor's principal value of largest size. A coupling is the size of eQVzz/h, for the isotope's tabulated quadrupole moment Q (Stone, IAEA, INDC(NDS)-0833, 2021).", "Spin–orbit coupling is left out, which can move the gradients at and beside Pu. In our tests it moved some heavy elements' by next to nothing, and Bi's in Bi₂Se₃ by over half.", "The gradients are those of the magnetic state, whose order, uneven filling of the orbitals or slight distortion can give a site a gradient or an asymmetry that the structure's symmetry forbids. Where it makes a site's atoms differ, the largest is given. An NQR line leaves out the hyperfine field of that order, which would split it.", "Our tests had no ²H, and no ¹⁴N in a molecule. Where water or a CH₃, NH₃ or NH₄ group turns, a measured coupling is an average, and can be far smaller.", "The remaining notes are on the crystal's structure and ground state.", "A partly filled 5f shell has several states in r²SCAN, and a calculation can end in one that is up to 0.1 eV per atom above the lowest, with another gap and another ranking of the magnetic orders.", "r²SCAN puts the filled 5f levels of plutonium too high and the empty ones too low, so the real gap may be much wider than r²SCAN's, as it was by 1.5 to 2 eV in our tests of three dioxides.", "r²SCAN+rVV10 can choose the wrong magnetic order, or give one to a crystal that really has none."], "caution": "The crystal's structure or ground state is in some doubt; see the notes after the results.", "structure": {"cell": {"a": 10.142}, "sites": [["N", "8c", 0.25, 0.25, 0.25], ["H", "32f", 0.3084, 0.3084, 0.3084], ["Pu", "4a", 0, 0, 0], ["Cl", "24e", 0.2544, 0, 0]], "relaxed_in": "r²SCAN+rVV10", "starting_structure": "a calculated one, made by putting other elements into a structure from the Materials Project or the Crystallography Open Database and relaxing it with the learned potential PET-OMat"}, "values": {"sites": {"N": {"Vzz_1e21_V_per_m2": -0.055, "asymmetry": 0.0, "isotope": "14N", "quadrupole_coupling_size_MHz": 0.027, "highest_NQR_line_MHz": 0.02}, "H": {"Vzz_1e21_V_per_m2": 3.09, "asymmetry": 0.0, "isotope": "2H", "quadrupole_coupling_size_MHz": 0.213, "highest_NQR_line_MHz": 0.16}, "Pu": {"Vzz_1e21_V_per_m2": null}, "Cl": {"Vzz_1e21_V_per_m2": 3.49, "asymmetry": 0.23, "Vzz_axis": "along ⟨100⟩ (towards a neighbouring Pu)", "isotope": "35Cl", "quadrupole_coupling_size_MHz": 6.89, "highest_NQR_line_MHz": 3.48}}}, "ground_state": {"method": "r²SCAN+rVV10", "program": "dft", "energy_above_hull_meV_per_atom": 1, "magnetic_order": "antiferromagnetic"}, "notes_on_the_results": {"notes": ["In 10²¹ V/m², Vzz comes out as +9.38 (asymmetry 0.00) at Pu. That isn't given as a value, since the f shell may be partly filled, and this calculation can't be relied on for which of its orbitals are filled.", "By Löwdin's projections, Cl's p orbital along the axis of Vzz holds 1.74 electrons, and the two across it 1.84 each on average. These counts move charge from anions to cations, so they compare only between sites with like neighbours, and to about 0.03 electron. In our tests an imbalance of under 0.2 electron followed the gradient poorly.", "The remaining notes are on the crystal's structure and ground state.", "The ground state's moments on plutonium are the spins alone, without the orbital moments that spin–orbit coupling brings. The real moments on plutonium, and their order, may be quite different, or they may vanish.", "In its magnetic order, a distortion strains the crystal by up to 0.7% and shifts atoms by up to 0.01 Å, which is averaged out in the structure that is given."]}, "run_times": {"this_property": ["r²SCAN+rVV10 single point with electric field gradients (34 atoms, 108 k-points, spin-polarised): 37 s on 16 vCPUs (Intel Xeon).", "r²SCAN+rVV10 single point (34 atoms, 108 k-points, spin-polarised): 48 s on 16 vCPUs (Intel Xeon).", "Together these used 23 vCPU-minutes."]}}